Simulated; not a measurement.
{"formula": "AgCu3O2", "space_group": "R-3m", "property": "relaxed structure and formation energy", "method": {"name": "r²SCAN", "program": "dft", "known_error": "On oxides and halides in our tests, it missed measured formation enthalpies by 0.07 eV per atom and volumes by 1% on average. Its competing phases and elements may have used one too. Put on one zero, their energies agreed within 0.13 meV per atom in nine of ten, but about one magnetic run in fifty ended in another state."}, "notes": ["The hull is built from a list of measured and predicted phases of these elements, in the same method. Most of those were relaxed by a learned potential and then loosely by DFT, which in a few left the potential's cell as it was.", "In our tests the cohesive energies of 22 transition metals missed by 0.4 eV per atom on average, and a compound carries its elements' errors in proportion.", "The formation energy is relative to fcc Ag, fcc Cu and O₂ molecules.", "Our list of phases has no other structure of this formula, so none was compared.", "r²SCAN binds monovalent Cu in oxides too weakly against divalent Cu and the metal, by about 0.1 eV for each Cu atom in our test against measurement. So it makes Cu₂O unstable against CuO and Cu, though the real one is stable.", "r²SCAN puts Cu's and Ag's filled d levels too high, so such a compound's gap is typically 0.8 to 1.5 eV too narrow, and can close."], "caution": "Some of these results are doubtful; see the notes after them.", "structure": {"cell": {"a": 5.671, "c": 9.123}, "sites": [["Ag", "3a", 0, 0, 0], ["Cu", "9e", 0.5, 0, 0], ["O", "6c", 0, 0, 0.2457]], "relaxed_in": "r²SCAN", "before_relaxation": {"source": "a calculated one from the Open Quantum Materials Database", "space_group": "R-3m", "cell": {"a": 6.042, "c": 8.02}, "sites": [["Ag", "3a", 0, 0, 0], ["Cu", "9e", 0.5, 0, 0], ["O", "6c", 0, 0, 0.2686]]}}, "values": {"formation_energy_eV_per_atom": -0.437, "energy_above_hull_meV_per_atom": 77, "cohesive_energy_eV_per_atom": 3.81, "band_gap_eV": 0.92, "gap_is_direct": false, "least_direct_gap_eV": 0.98, "density_g_per_cm3": 6.48, "volume_Å3_per_atom": 14.12, "magnetic_order": "none", "dimensions_of_bonding": 3, "is_polar": false, "nearest_neighbours_Å": {"Cu–O": 1.82, "Ag–O": 2.24}, "neighbours": {"Ag": "2 O at 2.24 Å (180° apart) and 6 Cu at 2.84 Å", "Cu": "2 O at 1.82 Å (180° apart), 2 Ag at 2.84 Å and 4 Cu at 2.84 Å", "O": "3 Cu at 1.82 Å and 1 Ag at 2.24 Å [OCu₃Ag tetrahedron, angles 102 to 116°]"}, "lowest_mixture_of_other_formulas": [{"formula": "CuO", "space_group": "C2/c", "share_of_atoms": 0.667, "formation_energy_eV_per_atom": -0.771, "structure_is_from": "the Materials Project"}, {"formula": "Ag", "share_of_atoms": 0.167}, {"formula": "Cu", "share_of_atoms": 0.167}], "energy_above_that_mixture_meV_per_atom": 77}, "notes_on_the_results": {"notes": ["DFT reaches this structure both by itself and after a learned potential has taken the relaxation's first steps. No distortion of lower symmetry was looked for, except any that an order of spins or orbitals brings, so the crystal may be unstable against one.", "The crystal's relaxation moved far from the starting structure.", "No moments survive from a start with parallel spins.", "The band gap is indirect, from Γ to a point near k = (0.02, 0.12, 0.03). At their nearest, the two edges' k-points lie 0.17 Å⁻¹ apart. The least direct gap lies at a point near k = (0, 0.04, 0.06). Here k is in the reciprocal axes of the conventional cell."]}, "run_times": {"relaxation_and_ground_state": ["The learned potential PET-MAD, first guess at the structure, which DFT may not use (6 atoms): 11 s on 4 vCPUs (AMD EPYC).", "r²SCAN single point, 5 runs (6 atoms): from 6 s (5×5×5 k-mesh, spin-polarised) to 8 s (500 k-points) on 4 vCPUs (AMD EPYC), summing to 36 s.", "r²SCAN relaxation, 3 runs (6 atoms): from 6 s (5×5×5 k-mesh, 2 steps) to 11 s (200 k-points, 6 steps) on 4 vCPUs (AMD EPYC), summing to 25 s.", "r²SCAN single point with band energies, 5 runs (6 atoms, 7×7×7 k-mesh): from 6 s (bands at 19 k-points) to 10 s (bands at 159 k-points) on 4 vCPUs (AMD EPYC), summing to 37 s.", "Together these used 7.3 vCPU-minutes."]}}